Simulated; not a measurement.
{"formula": "WNi2Cu", "space_group": "P4/mmm", "property": "Bader charges", "method": {"name": "r²SCAN, with Bader's analysis of the density", "program": "our DFT code", "known_error": "In our tests on over 100 crystals, our DFT code's and VASP's mean charges of an element differed by 0.01 e in the median, and by about 0.3 e at most, in perchlorates, where our DFT code's match a calculation with all the electrons."}, "notes": ["A Bader charge is not an oxidation state: in a salt it's usually smaller, and in an alloy it also counts how the atoms share the space.", "Our own script averages the atoms' charges, and gives any maximum of the density on a bond between two like atoms of a non-metal or metalloid to those atoms.", "Electrons between the atoms, as in an electride, count as an atom's unless the density has a maximum there.", "The values leave out spin–orbit coupling."], "structure": {"cell": {"a": 2.652, "c": 6.832}, "sites": [["W", "1a", 0, 0, 0], ["Ni", "2h", 0.5, 0.5, 0.2632], ["Cu", "1b", 0, 0, 0.5]], "relaxed_in": "r²SCAN", "starting_structure": "a calculated one from the Alexandria database"}, "values": {"mean_charges_e": {"W": 0.53, "Ni": -0.26, "Cu": -0.01}, "mean_basin_volumes_Å3": {"W": 13.9, "Ni": 11.4, "Cu": 11.2}}, "ground_state": {"method": "r²SCAN", "program": "our DFT code", "energy_above_hull_meV_per_atom": 93, "magnetic_order": "none"}, "run_times": {"this_property": ["Our DFT code, r²SCAN single point with Bader charges (4 atoms, 4,332 k-points): 40 s on 4 vCPUs (Intel Xeon)."]}}